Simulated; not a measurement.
{"property": "XPS core-level shifts at a defect", "host": "bulk 2H-MoS₂", "formula": "MoS2", "space_group": "P6_3/mmc", "defect": "Cl on a site of S next to O on a site of S", "symbol": "Cl_S–O_S(+1)", "charge": 1, "series": ["Core-level shifts of O in bulk 2H-MoS₂", "Core-level shifts of Cl in bulk 2H-MoS₂", "Core-level shifts of the host's atoms around a guest on a site of S next to O on a site of S in bulk 2H-MoS₂"], "method": "Every value is calculated by DFT, and not measured, in the plane-wave PAW program VASP 6.6.1. The cell has 120 sites, on the measured lattice (Physical Review B 65, 0921051, 2002), with one mean-value k-point, a cutoff of 410 eV and the PAW files Cl_GW, Mo_sv, O and S_GW. The start is the lowest state of this charge in an earlier search of many sites, shapes and spins, in r²SCAN and HSE06. Its relaxation is in the meta-GGA r²SCAN, as a closed shell. That state's bonds, charges and core levels are used to choose at most three atoms, within 5.5 Å of the defect. On that structure, r²SCAN, the screened hybrid HSE06 and the GGA PBEsol give each one's binding energy as the difference of two total energies (ΔSCF), without and with a whole core hole. Its electron leaves the cell, the valence electrons relax, and the atoms and the other core electrons are held. The hole has no spin, and there is no spin–orbit coupling. Such an energy holds a constant of the PAW file, so only its shift is given, from a reference in the same supercell. Our own code aligns each cell with the perfect one by its far atoms' core levels, and takes out the potential of a charged defect's images, as Kumagai and Oba's point charges (Phys. Rev. B 89, 195205) in the crystal's calculated static permittivity. Bader charges are from critic2, with the smooth valence density summed in the whole density's basins, so they can differ from all-electron ones. The warm-ups start from neutral atoms' density, which in a charged cell draws a harmless warning from VASP's mixer (BRMIX).", "definitions": "A positive shift is to a higher binding energy. It's that between two peaks of one sample, with one Fermi level, in the limit of few defects. A defect that moves the Fermi level also moves all the peaks together, which isn't counted. A charged defect's own potential is counted, with no screening by free carriers or by a nearby defect of the other sign. The initial-state part is from the Kohn–Sham core level in the ground state, and the screening part is the rest, which is negative where the electrons screen the hole better than at the reference. The final state is the one that an SCF with a closed shell reached, and there are no satellites, widths or intensities. Few atoms lie beside a dilute defect, so a shift doesn't show that its peak could be seen. A small v is a vacancy.", "lab_check": "This method missed its lab check, whose mark was a mean miss of 25%. On 36 shifts of a host's atom with one or two known bonds changed, r²SCAN's mean miss was 0.63 eV, or 56% of the measured shifts' mean size (59% in HSE06 and 52% in PBEsol). Of the 34 that were measured at 0.3 eV or more, it gave 33 the right sign and 1 almost no shift, but it gave the smaller shift of Si–H in silicon the wrong sign. All are lines of O, C, Si, Ge or As, so no metal's line was checked, and none was measured at a lone defect in a bulk crystal. They are of the same bond at a surface, at an interface or in a film, where its strain, screening and charge differ. Our shift was too large in 13 of the 14 where our defect was charged (mostly O–H), and too small in 15 of the 22 where it was neutral. On 6 shifts between two forms of a guest, mostly in heavily doped or implanted samples, r²SCAN's mean miss was 2.55 eV (89%), with every sign right. Most of that miss is from two shifts in SiO₂ between forms of opposite charge, which it made about 2.5 times too large.", "known_error": "In our tests in r²SCAN, a cell about twice as large moved 35 shifts at 16 charged defects by a mean 0.02 eV (1.5% of their mean size) and at most 0.08, and 12 shifts at 6 neutral ones by a mean 0.04 eV (6%) and at most 0.15, at a deep defect in silicon. A cutoff of 600 eV with harder PAW files for the light elements moved 20 shifts by a mean 0.01 eV (0.7%). Like atoms' core levels in the perfect cells differ by up to 0.04 eV, and mostly by under 0.01, so a shift of under 0.1 eV means little. Searching 61 defects again, with three times the random moves, found a lower state at 7 of their 183 stable charges (4%).", "notes": ["In our test on one pair of gas molecules, the frozen core of this PAW file for Mo made the Mo 3d shift 7% larger than all-electron ΔSCF's in PySCF."], "lines": [{"line": "O 1s", "atom": "O1", "which": "the defect's own O", "neighbours_in_r²SCAN": "3 Mo at 2.05 Å", "Bader_charge_in_r²SCAN_e": -1.05, "against": "the line of O_S(0) in the same crystal", "shift_eV": {"r²SCAN": 0.58, "HSE06": 0.59, "PBEsol": 0.56}, "agreement_between_methods": "The three methods agree on the sign. They span 0.03 eV, or 5% of their mean size.", "parts_in_r²SCAN_eV": {"initial_state": 0.55, "screening": 0.03}, "alignment_and_images_included_in_r²SCAN_eV": 0.26, "reference_sites_in_r²SCAN": [{"neighbours": "3 Mo at 2.06 to 2.07 Å", "Bader_charge_e": -1.03}]}, {"line": "Cl 2p", "atom": "Cl2", "which": "the defect's own Cl", "neighbours_in_r²SCAN": "3 Mo at 2.48 Å, 1 O at 2.74 Å and 6 S at 3.18 Å", "Bader_charge_in_r²SCAN_e": -0.48, "against": "the line of Cl_S(+1) in the same crystal", "shift_eV": {"r²SCAN": -0.13, "HSE06": -0.13, "PBEsol": -0.14}, "agreement_between_methods": "The three methods agree on the sign. They span 0.01 eV, or 8% of their mean size.", "parts_in_r²SCAN_eV": {"initial_state": -0.13, "screening": 0.0}, "alignment_and_images_included_in_r²SCAN_eV": -0.05, "reference_sites_in_r²SCAN": [{"neighbours": "3 Mo at 2.47 Å and 1 S at 3.15 Å", "Bader_charge_e": -0.49}]}, {"line": "Mo 3d", "atom": "Mo5", "which": "the Mo whose bonds the defect changes most, or one of several such, which is on or near a site of its own, 2.1 Å from the nearest part of the defect", "neighbours_in_r²SCAN": "1 O at 2.05 Å, 4 S at 2.39 Å and 1 Cl at 2.48 Å", "Bader_charge_in_r²SCAN_e": 1.4, "against": "the line of Mo in the perfect crystal", "shift_eV": {"r²SCAN": 0.84, "HSE06": 0.88, "PBEsol": 0.81}, "agreement_between_methods": "The three methods agree on the sign. They span 0.07 eV, or 8% of their mean size.", "parts_in_r²SCAN_eV": {"initial_state": 0.89, "screening": -0.05}, "alignment_and_images_included_in_r²SCAN_eV": 0.19, "reference_sites_in_r²SCAN": [{"neighbours": "6 S at 2.40 Å", "Bader_charge_e": 1.26}]}], "structure_in_r²SCAN": {"shape": "One O lies 0.59 Å from a 3-fold site of S, with 3 Mo at 2.05 Å. One Cl lies on a 3-fold site of S, with 3 Mo at 2.48 Å, 1 O at 2.74 Å and 6 S at 3.18 Å. Those two atoms are 2.74 Å apart.", "largest_force_eV_per_Å": 0.03, "triplet_above_the_closed_shell_at_this_structure_and_k_point_eV": 1.03, "nearest_and_most_shifted_atoms": {"columns": "atom, x, y and z (Å from the defect's middle), Bader charge (e), and initial-state shift (eV; Cl 2p, Mo 3d, O 1s and S 2p) from its own site in the perfect crystal, or for one of the defect's own atoms from its reference", "rows": ["O1 -0.001 -0.001 -1.369 -1.05 +0.55", "Cl2 0.001 0.001 1.369 -0.48 -0.13", "Mo3 0.000 -1.784 -0.353 +1.40 +0.89", "Mo4 -1.546 0.892 -0.355 +1.40 +0.89", "Mo5 1.546 0.892 -0.355 +1.40 +0.89", "S6 1.568 2.674 -1.950 -0.60 +0.45", "S7 1.534 -2.696 -1.947 -0.60 +0.44", "S8 -1.568 2.675 -1.950 -0.60 +0.45", "S9 -1.534 -2.698 -1.946 -0.60 +0.44", "S10 -3.104 0.021 -1.948 -0.60 +0.45", "S11 3.105 0.021 -1.948 -0.60 +0.45", "S12 1.603 2.740 1.155 -0.62 +0.48", "S13 1.573 -2.757 1.156 -0.62 +0.48", "S14 -1.603 2.741 1.155 -0.61 +0.49", "S15 3.177 0.020 1.155 -0.62 +0.48", "S16 -1.573 -2.758 1.156 -0.62 +0.48", "S17 -3.176 0.020 1.155 -0.62 +0.48"]}, "references": {"Cl_S(+1)": "One Cl lies on a 3-fold site of S, with 3 Mo at 2.47 Å and 1 S at 3.15 Å.", "O_S(0)": "One O lies 0.50 Å from a 3-fold site of S, with 3 Mo at 2.06 to 2.07 Å."}, "primitive_cell_Å": ["3.1690 0.0000 0.0000", "-1.5845 2.7444 0.0000", "0.0000 0.0000 12.3240"], "supercell_matrix": [[4, 0, 0], [0, -1, -1], [3, 5, 0]], "nearest_image_Å": 12.7}, "run_times": ["r²SCAN relaxation in VASP, with core levels and a triplet's single point, 3 runs (120 atoms): 532 to 1,124 s each on 16 vCPUs (AMD EPYC).", "r²SCAN relaxation of the perfect cell in VASP, with core levels (120 atoms): 295 s on 16 vCPUs (AMD EPYC).", "r²SCAN single point in VASP, and its Bader charges in critic2, 4 runs (120 atoms): 190 to 639 s each on 16 vCPUs (AMD EPYC).", "r²SCAN single points without a core hole and with each, in VASP, from a semilocal warm-up, 5 runs (120 atoms): 448 to 1,115 s each on 16 vCPUs (AMD EPYC, Intel Xeon).", "HSE06 single point without a core hole, in VASP, from a semilocal warm-up, 4 runs (120 atoms): 1,136 to 1,185 s each on 16 vCPUs (AMD EPYC).", "HSE06 single point with a core hole, in VASP, from a semilocal warm-up, 7 runs (120 atoms): 1,033 to 1,817 s each on 16 vCPUs (AMD EPYC, Intel Xeon).", "PBEsol single points without a core hole and with each, in VASP, from a semilocal warm-up, 5 runs (120 atoms): 191 to 696 s each on 16 vCPUs (AMD EPYC, Intel Xeon).", "PBEsol single point without a core hole, in VASP, from a semilocal warm-up (120 atoms): 118 s on 16 vCPUs (AMD EPYC)."]}